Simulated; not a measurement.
{"formula": "FrGdMo2O8", "space_group": "P2/c", "property": "refractive index and optical absorption", "method": {"name": "r²SCAN+U by independent particles, moved to HSE06's gap, without excitons, local fields, phonons or spin–orbit coupling", "program": "dft", "known_error": "We have no test on magnets, and in our tests on 54 other crystals with direct gaps over 1.2 eV, it missed the refractive index measured below the gap by 3% on average."}, "notes": ["In a magnet one shift for all transitions is crude, and those within an ion's own shell, which colour many such crystals, are missing. r²SCAN+U misplaces the f levels of Gd, so the transitions from or to them are unreliable.", "The onsets share the error of HSE06's gap. In our tests on 35 oxides of early transition metals to which it gave over 4 eV, HSE06's gap was always wider than the measured one, mostly an edge of absorption, by 1.0 eV on average.", "The remaining notes are on the crystal's structure and ground state.", "Nearly all the compounds of Fr from which the hull is built are copies of like elements' compounds, so a missing competing phase is likelier than usual.", "In our tests on oxides, the gap in r²SCAN with a U missed measured ones by 0.5 eV on average, and was about as often too wide as too narrow.", "r²SCAN+U can choose the wrong magnetic order, or give one to a crystal that really has none."], "caution": "The crystal's structure or ground state is in some doubt; see the notes after the results.", "values": {"refractive_index_at_long_wavelengths": 1.97, "electronic_permittivity": 3.87, "refractive_index_at_589_nm": 2.01, "refractive_index_at_589_nm_by_polarisation": {"at 9° from c": 1.99, "along b": 2.02, "nearly perpendicular to the bc plane": 2.02}, "birefringence_at_long_wavelengths": 0.027, "birefringence_at_589_nm": 0.027, "abbe_number": 31, "onset_of_direct_absorption_at_1_per_μm_eV": 5.33, "onset_above_band_gap_eV": 0.26, "onset_of_direct_absorption_at_10_per_μm_eV": 5.51, "direct_absorption_at_589_nm_per_μm": 0, "efficiency_of_an_ideal_solar_cell_0.5_μm_thick_by_direct_absorption_percent": 0.0}, "structure": {"cell": {"a": 9.801, "b": 5.079, "c": 8.128, "beta": 92.39}, "sites": [["Fr", "2e", 0, 0.0503, 0.25], ["Gd", "2f", 0.5, 0.9989, 0.25], ["Mo", "4g", 0.3072, 0.4779, 0.4901], ["O", "4g", 0.145, 0.3912, 0.9799], ["O", "4g", 0.3174, 0.2622, 0.3186], ["O", "4g", 0.3173, 0.2662, 0.6643], ["O", "4g", 0.4323, 0.2528, 0.9967]], "relaxed_in": "r²SCAN+U (U = 2.7 eV on Mo)", "starting_structure": "a guess, made by putting other elements into another crystal's structure, with its cell estimated from like compounds, by learned potentials and a fit to DFT's volumes"}, "ground_state": {"method": "r²SCAN+U", "program": "dft", "energy_above_hull_meV_per_atom": 0, "magnetic_order": "antiferromagnetic", "kind_of_order_is_decided_in_this_method": false}, "notes_on_the_results": {"notes": ["Every transition is moved up by 1.04 eV, which makes the least direct gap 5.08 eV, as in HSE06. That is also its band gap, to within 0.02 eV.", "The transition across r²SCAN+U's least direct gap, at Γ, is forbidden or nearly so: its Kane energy 2|p|²/m is under 0.01 eV. The first transition at that point whose mean Kane energy is 1 eV or more lies 0.53 eV higher.", "Some polarisation reaches 1 per μm at 5.29 eV, and at 5.43 eV all of them do, a spread of 0.15 eV. The first polarisation lies along b and the last nearly perpendicular to the bc plane, 90° apart.", "Up to 12 eV, the mean ε₂, smoothed by 0.1 eV, has peaks of 6.6 at 6.1 eV and 5.7 at 8.9 eV.", "The remaining notes are on the crystal's structure and ground state.", "The magnetic order is undecided, since the lowest states are too close to rank with confidence."]}, "run_times": {"this_property": ["HSE06 single point with band energies (24 atoms, 8 k-points, bands at 6 k-points, spin-polarised): 26 s on 32 vCPUs (AMD EPYC).", "r²SCAN+U single point with independent-particle optics, 2 runs (24 atoms, 96 k-points, spin-polarised): 2.1 min (1 k-point for the optics, 89 empty bands) and 20 min (126 empty bands, k·p interpolation between the k-points) on 16 vCPUs (AMD EPYC).", "Together these used 6.1 vCPU-hours."]}}